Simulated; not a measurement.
{"formula": "BaNp(PO4)2", "space_group": "C2/c", "property": "a calculation that gave no result", "of": {"calculation": "the phonons' Boltzmann equation", "settings": {"functional": "r2SCAN", "temperature": 300, "grain": 100}}, "method": {"name": "the phonons' Boltzmann equation, for the crystal as relaxed in r²SCAN", "program": "dft"}, "notes": ["The remaining notes are on the crystal's structure and ground state.", "A partly filled 5f shell has several states in r²SCAN, and a calculation can end in one that is up to 0.1 eV per atom above the lowest, with another gap and another ranking of the magnetic orders.", "The ground state's moments on neptunium are the spins alone, without the orbital moments that spin–orbit coupling brings. The real moments on neptunium, and their order, may be quite different, or they may vanish.", "r²SCAN puts the filled 5f levels of neptunium too high and the empty ones too low, so the real gap may be much wider than r²SCAN's, as it was by 1.5 to 2 eV in our tests of three dioxides.", "With spin–orbit coupling a gap in r²SCAN is usually too narrow, so it needn't be nearer the real one than the gap without.", "r²SCAN can choose the wrong magnetic order, or give one to a crystal that really has none."], "caution": "The crystal's structure or ground state is in some doubt; see the notes after the results.", "structure": {"cell": {"a": 12.659, "b": 5.401, "c": 9.46, "beta": 102.44}, "sites": [["Ba", "4c", 0.25, 0.25, 0], ["Np", "4e", 0, 0.1855, 0.25], ["P", "8f", 0.0874, 0.2615, 0.6107], ["O", "8f", 0.0316, 0.1858, 0.9099], ["O", "8f", 0.1089, 0.4843, 0.1849], ["O", "8f", 0.1218, 0.2809, 0.4639], ["O", "8f", 0.1508, 0.0521, 0.7034]], "relaxed_in": "r²SCAN", "starting_structure": "a calculated one from the Materials Project"}, "ground_state": {"method": "r²SCAN", "program": "dft", "energy_above_hull_meV_per_atom": 0, "magnetic_order": "antiferromagnetic", "kind_of_order_is_decided_in_this_method": false}, "notes_on_the_results": {"notes": ["The conductivity isn't settled, since in 5 of the 35 pairs of displaced supercells the electrons settled with other magnetic moments than the crystal's at rest.", "The remaining notes are on the crystal's structure and ground state.", "The magnetic order is undecided, since the lowest states are too close to rank with confidence.", "The gap depends on the order: in r²SCAN and on the same k-points, another state, with a net moment of 3.0 μB per formula unit, has a gap that is 0.12 eV narrower."]}, "run_times": {"this_calculation": ["Drawing of randomly displaced supercells: 3 s on 4 vCPUs (AMD EPYC).", "r²SCAN single point, 60 runs (spin-polarised): from 2.4 min (72 atoms, 6 k-points) to 25 min (72 atoms, 12 k-points) on 16 vCPUs (AMD EPYC), summing to 9.4 h.", "r²SCAN single point, 14 runs (spin-polarised): from 6.5 min (72 atoms, 3×3×3 k-mesh) to 2.1 h (120 atoms, 6 k-points) on 32 vCPUs, summing to 9.3 h.", "r²SCAN single point, with its SCF unconverged, 7 runs (120 atoms, spin-polarised): from 11 min (4 k-points) to 26 min (2×2×2 k-mesh) on 16 vCPUs (AMD EPYC), summing to 2.1 h.", "Together these used 481 vCPU-hours."]}}